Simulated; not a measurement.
{"formula": "BaSr2O3", "space_group": "Immm", "property": "dielectric response", "method": {"name": "r²SCAN perturbation theory, at 0 K", "program": "dft", "known_error": "In our tests against measurements, in r²SCAN, electronic permittivities of main-group and closed-shell compounds were typically 4% too high (65 crystals), and static ones from 20 to 40 were 16% off (20, mostly measured at room temperature)."}, "notes": ["The indices and the reflectance, at normal incidence, hold well below the gap and above the vibrations, and the polarisability is by Clausius and Mossotti's relation. A single permittivity is a mean over directions, and the single index and the reflectance follow from the mean electronic permittivity. The principal indices are listed lowest first, and the birefringence is their spread.", "Tensors have x along a and y in the plane of a and b, and a Born tensor is that of the atom at its site's listed position, with a row for each direction of the field. An element's sites are numbered in the structure's order.", "The listed frequencies are harmonic, at Γ and transverse, with each degenerate set given once. Stability away from Γ wasn't calculated.", "The remaining notes are on the crystal's structure and ground state.", "The gap in r²SCAN is typically 20 to 30% too narrow, by our tests."], "structure": {"cell": {"a": 3.726, "b": 5.301, "c": 11.267}, "sites": [["Ba", "2a", 0, 0, 0], ["Sr", "4i", 0, 0, 0.3316], ["O", "2d", 0.5, 0, 0.5], ["O", "4j", 0.5, 0, 0.1783]], "relaxed_in": "r²SCAN", "starting_structure": "a calculated one from the Alexandria database"}, "values": {"static_permittivity": 28.4, "electronic_permittivity": 3.66, "ionic_permittivity": 24.7, "refractive_index": 1.91, "principal_refractive_indices": [1.911, 1.912, 1.919], "birefringence": 0.008, "reflectance_below_the_gap": 0.098, "electronic_polarisability_Å3_per_formula_unit": 12.5, "static_permittivity_tensor": [[32.8, 0, 0], [0, 28.3, 0], [0, 0, 24.2]], "electronic_permittivity_tensor": [[3.65, 0, 0], [0, 3.68, 0], [0, 0, 3.65]], "born_charges_e": [{"site": "Ba", "mean": 2.72, "tensor": [[2.58, 0, 0], [0, 2.86, 0], [0, 0, 2.72]]}, {"site": "Sr", "mean": 2.42, "tensor": [[2.46, 0, 0], [0, 2.37, 0], [0, 0, 2.42]]}, {"site": "O1", "mean": -2.56, "tensor": [[-2.34, 0, 0], [0, -3.0, 0], [0, 0, -2.34]]}, {"site": "O2", "mean": -2.5, "tensor": [[-2.58, 0, 0], [0, -2.3, 0], [0, 0, -2.6]]}], "infrared_active_frequencies_cm-1": [76, 138, 139, 139, 144, 181, 239, 264, 334], "permittivity_that_each_adds": [3.43, 0.67, 2.42, 4.71, 6.71, 4.29, 1.56, 0.82, 0.14], "other_optical_frequencies_cm-1": [115, 144, 175, 261, 274, 352], "highest_polar_longitudinal_frequency_cm-1": 455}, "ground_state": {"method": "r²SCAN", "program": "dft", "energy_above_hull_meV_per_atom": 25, "magnetic_order": "none"}, "notes_on_the_results": {"notes": ["Of the 24.7 that the ions add to the mean permittivity, 6.71 comes from the vibration at 144 cm⁻¹ (kinetic energy 85% O and 14% Ba), 4.71 from that at 139 cm⁻¹ (76% O and 22% Sr) and 4.29 from that at 181 cm⁻¹ (63% O and 33% Sr). The lowest vibration that adds 0.1 or more is at 76 cm⁻¹ (59% Ba, 24% Sr and 17% O), and adds 3.43. The polar vibrations' mean frequency, weighted by what each adds and taken over inverse squares, is 129 cm⁻¹.", "The lowest optical vibration's kinetic energy is 59% Ba, 24% Sr and 17% O, and the highest one's 100% O.", "The structure's symmetry forbids piezoelectricity."]}, "run_times": {"this_property": ["r²SCAN DFPT Γ-point phonons, permittivity and Born charges with their ground state (6 atoms, 135 k-points, further k-points of its own for the field's response): 19 s on 16 vCPUs (AMD EPYC)."]}}